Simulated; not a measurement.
{"formula": "La6Ir2Te3Se", "space_group": "C2/m", "property": "orbital make-up of the electronic states", "method": {"name": "r²SCAN+rVV10, with Löwdin's projections of the states", "program": "our DFT code", "known_error": "In our tests on 61 crystals, our DFT code and VASP agreed within 0.05 eV on a centre and 1 point on a share nine times in ten, but another choice of orbitals often changes a share by 10 to 60% of itself, and typically moves a centre by 0.1 eV, or by 0.3 for an early metal's d and 0.7 for a metal's p."}, "notes": ["Our DFT code projects the states on free atoms' orbitals, made orthogonal by Löwdin's method, and our own script averages over energy, so counts and shares are approximate.", "A shell's centre is the mean energy of the middle 80% of its filled states, over all its element's atoms, and its marks are the means around their 10% and 90% points. Its count includes its share of the bonds, so a formally empty shell has one too.", "Energies are from the Fermi level, and states are counted down to −12 eV, or −17 for La 5d, Te 5s, Te 5p and Se 4p. A shell may have gaps between its marks, so its centre is a mean and needn't be a level. Weight in a distant band can pull a mark far out, and the centre too.", "Densities of states are of both spins, and are converged to about 5%, except beside narrow peaks and in dips. Those at the Fermi level are averaged over about 0.1 eV, so beside a steep edge they take in its tail.", "The rest of the states lies in shells that aren't named, such as most elements' outer s, or in no orbital, as between the atoms. Most metals' empty p shells aren't projected on, so their neighbours' counts and shares take in part of that weight.", "The d shell of La is wide enough to take in part of the neighbours' states, so its weight in the filled states and at the Fermi level can be too high.", "The f shell of La is empty in the free atom, so its count is mixed in from other states, and its weight in the filled states and at the Fermi level depends much on the projection.", "These states are calculated without spin–orbit coupling, which would split Ir 5d, Se 4p and Te 5p."], "values": {"filled_shells": {"La 5d": {"electrons_per_atom": 2.0, "centre_eV": -2.88, "lower_mark_eV": -6.2, "upper_mark_eV": -0.3}, "La 4f": {"electrons_per_atom": 0.2, "centre_eV": -2.41, "lower_mark_eV": -3.7, "upper_mark_eV": -0.5}, "Ir 5d": {"electrons_per_atom": 8.0, "centre_eV": -2.71, "lower_mark_eV": -3.4, "upper_mark_eV": -2.2}, "Te 5s": {"electrons_per_atom": 1.6, "centre_eV": -11.59, "lower_mark_eV": -11.8, "upper_mark_eV": -11.3}, "Te 5p": {"electrons_per_atom": 4.5, "centre_eV": -3.25, "lower_mark_eV": -4.3, "upper_mark_eV": -2.1}, "Se 4p": {"electrons_per_atom": 4.5, "centre_eV": -4.15, "lower_mark_eV": -4.7, "upper_mark_eV": -3.1}}, "states_at_the_fermi_level_per_eV_per_atom": 0.48, "mean_states_per_eV_per_atom_in_ranges_from_the_fermi_level": {"−1.5 to 0 eV": 0.22, "−0.3 to 0 eV": 0.43, "0 to 0.3 eV": 0.58, "0 to 1.5 eV": 0.77}, "shares_at_the_fermi_level_percent": {"La 5d": 66, "La 4f": 7, "Te 5p": 7, "Ir 5d": 3, "Se 4p": 1, "the rest": 16}, "states_at_the_fermi_level_per_eV_per_atom_of_its_element": {"La 5d": 0.63, "La 4f": 0.071, "Ir 5d": 0.075, "Te 5s": 0.007, "Te 5p": 0.13, "Se 4p": 0.032}}, "structure": {"cell": {"a": 19.5, "b": 4.32, "c": 9.132, "beta": 106.7}, "sites": [["La", "4i", 0.1682, 0, 0.6207], ["La", "4i", 0.1772, 0, 0.065], ["La", "4i", 0.4821, 0, 0.2488], ["Ir", "4i", 0.3328, 0, 0.1653], ["Te", "2a", 0, 0, 0], ["Te", "4i", 0.3411, 0, 0.6601], ["Se", "2c", 0, 0, 0.5]], "relaxed_in": "r²SCAN+rVV10", "starting_structure": "a calculated one from the Alexandria database"}, "ground_state": {"method": "r²SCAN+rVV10", "program": "our DFT code", "energy_above_hull_meV_per_atom": 0, "magnetic_order": "none"}, "notes_on_the_results": {"notes": ["Within 1.5 eV of the Fermi level the density of states, per eV and atom and averaged over about 0.1 eV, is highest (1.37) at the upper end of that range. Unaveraged, it is under 0.002, as in a gap or a very light band, from about −1.72 to −0.97 eV."]}, "run_times": {"this_property": ["Our DFT code, r²SCAN+rVV10 single point with density of states (12 atoms, 324 k-points, 2,048-point k-mesh for the density of states): 2.6 min on 16 vCPUs (AMD EPYC)."]}}